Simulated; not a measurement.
{"formula": "NaFe3(SO4)2(OH)6", "space_group": "C2", "property": "infrared spectrum", "method": {"name": "r²SCAN+U (U = 2.5 eV on Fe), from the harmonic vibrations at Γ and the Born charges, with those charges from Berry phases, and with the electronic permittivity in HSE06", "program": "dft", "known_error": "In our tests of r²SCAN on 200 measured infrared and Raman lines of 41 crystals, half of the frequencies were within 1.6% and nine in ten within 7%, soft ones worst, but no intensity was compared with a measurement; none of those tests was on a magnet."}, "notes": ["In our tests HSE06's electronic permittivity was 5% below the measured one in MnO, and 7 to 25% below PBEsol+U's in four oxides.", "By symmetry, the optical modes are 37A + 38B, seen in both Raman and infrared spectra.", "Only a few kinds of bond are examined in naming a mode's motion, so it may also stretch others.", "The lines are at their harmonic, transverse frequencies. Stability away from Γ wasn't calculated. Intensities are areas, averaged over directions and for a mole of the formula as it's written. A relative one has the largest as 100. Brackets give the direction of the field that is absorbed. Only the main shares of the kinetic energy are given.", "Harmonic stretches of bonds to H lie several per cent above the real ones.", "The remaining notes are on the crystal's structure and ground state.", "In our tests on oxides, the gap in r²SCAN with a U missed measured ones by 0.5 eV on average, and was about as often too wide as too narrow.", "r²SCAN+U can choose the wrong magnetic order, or give one to a crystal that really has none."], "caution": "Some of these results are doubtful; see the notes after them.", "values": {"infrared_active_lines": 75, "strongest_line_cm-1": 3570, "its_intensity_km_per_mol": 2412, "total_intensity_km_per_mol": 22474, "highest_polar_longitudinal_frequency_cm-1": 3594, "lines": [{"frequency_cm-1": 40, "symmetry": "B (⊥ b)", "relative_intensity": 3, "raman_active": true, "kinetic_energy": "Na 88%"}, {"frequency_cm-1": 43, "symmetry": "A (∥ b)", "relative_intensity": 3, "raman_active": true, "kinetic_energy": "Na 88%"}, {"frequency_cm-1": 107, "symmetry": "A (∥ b)", "relative_intensity": 0, "raman_active": true, "kinetic_energy": "Fe 52%, O 46%"}, {"frequency_cm-1": 117, "symmetry": "B (⊥ b)", "relative_intensity": 8, "raman_active": true, "kinetic_energy": "Na 88%"}, {"frequency_cm-1": 124, "symmetry": "B (⊥ b)", "relative_intensity": 0, "raman_active": true, "kinetic_energy": "O 100%", "motion": "turns SO₄ groups"}, {"frequency_cm-1": 134, "symmetry": "B (⊥ b)", "relative_intensity": 0, "raman_active": true, "kinetic_energy": "O 47%, Fe 38%"}, {"frequency_cm-1": 134, "symmetry": "A (∥ b)", "relative_intensity": 0, "raman_active": true, "kinetic_energy": "O 50%, Fe 31%"}, {"frequency_cm-1": 137, "symmetry": "A (∥ b)", "relative_intensity": 0, "raman_active": true, "kinetic_energy": "O 60%, S 23%", "motion": "shifts SO₄ groups"}, {"frequency_cm-1": 137, "symmetry": "B (⊥ b)", "relative_intensity": 0, "raman_active": true, "kinetic_energy": "O 64%, S 26%", "motion": "shifts SO₄ groups"}, {"frequency_cm-1": 158, "symmetry": "B (⊥ b)", "relative_intensity": 2, "raman_active": true, "kinetic_energy": "O 65%, Fe 27%"}, {"frequency_cm-1": 159, "symmetry": "A (∥ b)", "relative_intensity": 2, "raman_active": true, "kinetic_energy": "O 64%, Fe 27%"}, {"frequency_cm-1": 175, "symmetry": "A (∥ b)", "relative_intensity": 0, "raman_active": true, "kinetic_energy": "O 64%, Fe 35%", "motion": "turns SO₄ groups"}, {"frequency_cm-1": 183, "symmetry": "A (∥ b)", "relative_intensity": 0, "raman_active": true, "kinetic_energy": "O 95%", "motion": "shifts OH groups"}, {"frequency_cm-1": 184, "symmetry": "B (⊥ b)", "relative_intensity": 0, "raman_active": true, "kinetic_energy": "O 94%", "motion": "shifts OH groups"}, {"frequency_cm-1": 204, "symmetry": "B (⊥ b)", "relative_intensity": 2, "raman_active": true, "kinetic_energy": "Fe 61%, O 37%"}, {"frequency_cm-1": 205, "symmetry": "A (∥ b)", "relative_intensity": 2, "raman_active": true, "kinetic_energy": "Fe 61%, O 37%"}, {"frequency_cm-1": 220, "symmetry": "B (⊥ b)", "relative_intensity": 20, "raman_active": true, "kinetic_energy": "O 61%, Fe 34%"}, {"frequency_cm-1": 221, "symmetry": "A (∥ b)", "relative_intensity": 19, "raman_active": true, "kinetic_energy": "O 62%, Fe 32%"}, {"frequency_cm-1": 228, "symmetry": "A (∥ b)", "relative_intensity": 0, "raman_active": true, "kinetic_energy": "O 72%, S 25%", "motion": "shifts SO₄ groups"}, {"frequency_cm-1": 231, "symmetry": "A (∥ b)", "relative_intensity": 0, "raman_active": true, "kinetic_energy": "O 99%", "motion": "turns SO₄ groups"}, {"frequency_cm-1": 232, "symmetry": "B (⊥ b)", "relative_intensity": 0, "raman_active": true, "kinetic_energy": "O 99%", "motion": "turns SO₄ groups"}, {"frequency_cm-1": 237, "symmetry": "B (⊥ b)", "relative_intensity": 2, "raman_active": true, "kinetic_energy": "O 74%, Fe 16%", "motion": "shifts OH groups"}, {"frequency_cm-1": 258, "symmetry": "B (⊥ b)", "relative_intensity": 4, "raman_active": true, "kinetic_energy": "O 66%, Fe 32%"}, {"frequency_cm-1": 258, "symmetry": "A (∥ b)", "relative_intensity": 4, "raman_active": true, "kinetic_energy": "O 67%, Fe 31%"}, {"frequency_cm-1": 289, "symmetry": "A (∥ b)", "relative_intensity": 0, "raman_active": true, "kinetic_energy": "O 89%", "motion": "shifts OH groups"}, {"frequency_cm-1": 307, "symmetry": "B (⊥ b)", "relative_intensity": 28, "raman_active": true, "kinetic_energy": "Fe 50%, O 37%", "motion": "stretches Fe–O"}, {"frequency_cm-1": 338, "symmetry": "B (⊥ b)", "relative_intensity": 4, "raman_active": true, "kinetic_energy": "Fe 68%, O 28%"}, {"frequency_cm-1": 362, "symmetry": "A (∥ b)", "relative_intensity": 0, "raman_active": true, "kinetic_energy": "O 93%", "motion": "shifts OH groups"}, {"frequency_cm-1": 362, "symmetry": "B (⊥ b)", "relative_intensity": 0, "raman_active": true, "kinetic_energy": "O 93%", "motion": "shifts OH groups"}, {"frequency_cm-1": 425, "symmetry": "B (⊥ b)", "relative_intensity": 2, "raman_active": true, "kinetic_energy": "O 94%", "motion": "shifts OH groups"}, {"frequency_cm-1": 438, "symmetry": "A (∥ b)", "relative_intensity": 0, "raman_active": true, "kinetic_energy": "O 93%", "motion": "shifts OH groups"}, {"frequency_cm-1": 440, "symmetry": "B (⊥ b)", "relative_intensity": 4, "raman_active": true, "kinetic_energy": "O 78%, Fe 19%"}, {"frequency_cm-1": 440, "symmetry": "A (∥ b)", "relative_intensity": 3, "raman_active": true, "kinetic_energy": "O 78%, Fe 19%"}, {"frequency_cm-1": 447, "symmetry": "A (∥ b)", "relative_intensity": 0, "raman_active": true, "kinetic_energy": "O 97%", "motion": "bends SO₄ groups"}, {"frequency_cm-1": 447, "symmetry": "B (⊥ b)", "relative_intensity": 0, "raman_active": true, "kinetic_energy": "O 96%", "motion": "bends SO₄ groups"}, {"frequency_cm-1": 453, "symmetry": "B (⊥ b)", "relative_intensity": 0, "raman_active": true, "kinetic_energy": "O 66%, Fe 27%", "motion": "shifts OH groups"}, {"frequency_cm-1": 466, "symmetry": "B (⊥ b)", "relative_intensity": 35, "raman_active": true, "kinetic_energy": "O 76%, Fe 19%", "motion": "stretches Fe–O"}, {"frequency_cm-1": 467, "symmetry": "A (∥ b)", "relative_intensity": 34, "raman_active": true, "kinetic_energy": "O 75%, Fe 21%", "motion": "stretches Fe–O"}, {"frequency_cm-1": 492, "symmetry": "A (∥ b)", "relative_intensity": 10, "raman_active": true, "kinetic_energy": "O 81%", "motion": "shifts OH groups"}, {"frequency_cm-1": 494, "symmetry": "B (⊥ b)", "relative_intensity": 27, "raman_active": true, "kinetic_energy": "O 79%, Fe 15%", "motion": "shifts OH groups"}, {"frequency_cm-1": 501, "symmetry": "A (∥ b)", "relative_intensity": 22, "raman_active": true, "kinetic_energy": "O 80%", "motion": "shifts OH groups"}, {"frequency_cm-1": 554, "symmetry": "B (⊥ b)", "relative_intensity": 0, "raman_active": true, "kinetic_energy": "O 89%", "motion": "shifts OH groups"}, {"frequency_cm-1": 556, "symmetry": "A (∥ b)", "relative_intensity": 0, "raman_active": true, "kinetic_energy": "O 89%", "motion": "shifts OH groups"}, {"frequency_cm-1": 587, "symmetry": "B (⊥ b)", "relative_intensity": 11, "raman_active": true, "kinetic_energy": "H 58%, O 33%", "motion": "turns OH groups"}, {"frequency_cm-1": 590, "symmetry": "A (∥ b)", "relative_intensity": 0, "raman_active": true, "kinetic_energy": "H 51%, O 38%"}, {"frequency_cm-1": 596, "symmetry": "B (⊥ b)", "relative_intensity": 42, "raman_active": true, "kinetic_energy": "O 46%, H 41%"}, {"frequency_cm-1": 610, "symmetry": "A (∥ b)", "relative_intensity": 1, "raman_active": true, "kinetic_energy": "O 66%, S 20%", "motion": "bends SO₄ groups"}, {"frequency_cm-1": 611, "symmetry": "B (⊥ b)", "relative_intensity": 1, "raman_active": true, "kinetic_energy": "O 63%, S 21%", "motion": "bends SO₄ groups"}, {"frequency_cm-1": 613, "symmetry": "A (∥ b)", "relative_intensity": 0, "raman_active": true, "kinetic_energy": "O 78%, S 19%", "motion": "bends SO₄ groups"}, {"frequency_cm-1": 628, "symmetry": "B (⊥ b)", "relative_intensity": 6, "raman_active": true, "kinetic_energy": "H 45%, O 44%"}, {"frequency_cm-1": 657, "symmetry": "A (∥ b)", "relative_intensity": 0, "raman_active": true, "kinetic_energy": "O 47%, H 40%", "motion": "bends SO₄ groups"}, {"frequency_cm-1": 657, "symmetry": "B (⊥ b)", "relative_intensity": 1, "raman_active": true, "kinetic_energy": "O 45%, H 42%"}, {"frequency_cm-1": 706, "symmetry": "A (∥ b)", "relative_intensity": 5, "raman_active": true, "kinetic_energy": "H 81%, O 17%", "motion": "turns OH groups"}, {"frequency_cm-1": 707, "symmetry": "B (⊥ b)", "relative_intensity": 5, "raman_active": true, "kinetic_energy": "H 81%, O 17%", "motion": "turns OH groups"}, {"frequency_cm-1": 801, "symmetry": "A (∥ b)", "relative_intensity": 0, "raman_active": true, "kinetic_energy": "H 95%", "motion": "turns OH groups"}, {"frequency_cm-1": 981, "symmetry": "B (⊥ b)", "relative_intensity": 1, "raman_active": true, "kinetic_energy": "H 94%", "motion": "turns OH groups"}, {"frequency_cm-1": 999, "symmetry": "B (⊥ b)", "relative_intensity": 5, "raman_active": true, "kinetic_energy": "O 99%", "motion": "stretches S–O symmetrically"}, {"frequency_cm-1": 1002, "symmetry": "A (∥ b)", "relative_intensity": 0, "raman_active": true, "kinetic_energy": "O 100%", "motion": "stretches S–O symmetrically"}, {"frequency_cm-1": 1023, "symmetry": "A (∥ b)", "relative_intensity": 38, "raman_active": true, "kinetic_energy": "H 80%", "motion": "turns OH groups"}, {"frequency_cm-1": 1025, "symmetry": "B (⊥ b)", "relative_intensity": 60, "raman_active": true, "kinetic_energy": "H 76%, O 16%", "motion": "turns OH groups"}, {"frequency_cm-1": 1031, "symmetry": "A (∥ b)", "relative_intensity": 30, "raman_active": true, "kinetic_energy": "H 80%", "motion": "turns OH groups"}, {"frequency_cm-1": 1037, "symmetry": "B (⊥ b)", "relative_intensity": 6, "raman_active": true, "kinetic_energy": "H 72%, O 18%", "motion": "turns OH groups"}, {"frequency_cm-1": 1040, "symmetry": "A (∥ b)", "relative_intensity": 0, "raman_active": true, "kinetic_energy": "H 79%", "motion": "turns OH groups"}, {"frequency_cm-1": 1090, "symmetry": "B (⊥ b)", "relative_intensity": 36, "raman_active": true, "kinetic_energy": "O 46%, S 34%, H 19%", "motion": "stretches S–O antisymmetrically"}, {"frequency_cm-1": 1091, "symmetry": "A (∥ b)", "relative_intensity": 34, "raman_active": true, "kinetic_energy": "O 46%, S 34%, H 20%", "motion": "stretches S–O antisymmetrically"}, {"frequency_cm-1": 1112, "symmetry": "A (∥ b)", "relative_intensity": 0, "raman_active": true, "kinetic_energy": "O 48%, S 33%, H 20%", "motion": "stretches S–O antisymmetrically"}, {"frequency_cm-1": 1113, "symmetry": "B (⊥ b)", "relative_intensity": 0, "raman_active": true, "kinetic_energy": "O 47%, S 32%, H 21%", "motion": "stretches S–O antisymmetrically"}, {"frequency_cm-1": 1140, "symmetry": "B (⊥ b)", "relative_intensity": 98, "raman_active": true, "kinetic_energy": "O 54%, S 46%", "motion": "stretches S–O antisymmetrically"}, {"frequency_cm-1": 1144, "symmetry": "A (∥ b)", "relative_intensity": 0, "raman_active": true, "kinetic_energy": "O 55%, S 44%", "motion": "stretches S–O antisymmetrically"}, {"frequency_cm-1": 3518, "symmetry": "B (⊥ b)", "relative_intensity": 77, "raman_active": true, "kinetic_energy": "H 94%", "motion": "stretches O–H"}, {"frequency_cm-1": 3519, "symmetry": "A (∥ b)", "relative_intensity": 29, "raman_active": true, "kinetic_energy": "H 94%", "motion": "stretches O–H"}, {"frequency_cm-1": 3531, "symmetry": "B (⊥ b)", "relative_intensity": 31, "raman_active": true, "kinetic_energy": "H 94%", "motion": "stretches O–H"}, {"frequency_cm-1": 3532, "symmetry": "A (∥ b)", "relative_intensity": 67, "raman_active": true, "kinetic_energy": "H 94%", "motion": "stretches O–H"}, {"frequency_cm-1": 3570, "symmetry": "B (⊥ b)", "relative_intensity": 100, "raman_active": true, "kinetic_energy": "H 94%", "motion": "stretches O–H"}, {"frequency_cm-1": 3579, "symmetry": "A (∥ b)", "relative_intensity": 3, "raman_active": true, "kinetic_energy": "H 94%", "motion": "stretches O–H"}]}, "structure": {"cell": {"a": 11.782, "b": 7.344, "c": 6.936, "beta": 121.2}, "sites": [["Na", "2a", 0, 0, 0], ["Fe", "2b", 0, 0.9816, 0.5], ["Fe", "4c", 0.249, 0.7327, 0.9998], ["H", "4c", 0.012, 0.6884, 0.6936], ["H", "4c", 0.0125, 0.2785, 0.692], ["H", "4c", 0.193, 0.4828, 0.7183], ["S", "4c", 0.1869, 0.4824, 0.3141], ["O", "4c", 0.069, 0.1708, 0.7434], ["O", "4c", 0.07, 0.7948, 0.7421], ["O", "4c", 0.098, 0.4832, 0.4037], ["O", "4c", 0.1613, 0.317, 0.1744], ["O", "4c", 0.1615, 0.6475, 0.1742], ["O", "4c", 0.1734, 0.9822, 0.4955], ["O", "4c", 0.2426, 0.483, 0.8827]], "relaxed_in": "r²SCAN+U (U = 2.5 eV on Fe)", "starting_structure": "a measured one from the Crystallography Open Database"}, "ground_state": {"method": "r²SCAN+U", "program": "dft", "energy_above_hull_meV_per_atom": 0, "magnetic_order": "antiferromagnetic"}, "notes_on_the_results": {"notes": ["The second strongest line, at 1140 cm⁻¹, is 98% as strong as the strongest, so a small error could make them change places.", "The Born charges, as means over directions and each element's atoms, are 1.21 for Na, 3.70 for Fe, 0.58 for H, 3.95 for S and −1.69 for O. A line's dipole needn't follow from the mean Born charges, since their principal values run from 2.98 to 4.43 for Fe, from 0.27 to 1.10 for H and from −2.91 to −0.89 for O.", "The remaining notes are on the crystal's structure and ground state.", "The crystal's relaxation began in space group R-3m with 26 atoms in the primitive cell, and didn't keep that symmetry.", "In rougher runs, whose k-points may differ, another magnetic order lies only 0.6 meV per Fe above the one that is given, and has a gap in r²SCAN+U that is about 0.3 eV narrower.", "A non-collinear magnetic order, of which none was calculated, is likely to be lower."]}, "run_times": {"this_property": ["r²SCAN+U finite-difference Γ-point phonons with their ground state (52 atoms, 36 k-points, spin-polarised): 60 min on 16 vCPUs (Intel Xeon).", "r²SCAN+U single point with Berry-phase polarisation, 79 runs (52 atoms, 60 k-points, spin-polarised): 39 s to 2.9 min each on 16 vCPUs, summing to 1.9 h.", "HSE06 single point (52 atoms, 12 k-points, spin-polarised): 80 s on 16 vCPUs (Intel Xeon).", "HSE06 DFPT permittivity and Born charges with their ground state (52 atoms, 12 k-points, further k-points of its own for the field's response, spin-polarised): 7.2 min on 32 vCPUs (AMD EPYC).", "Together these used 51 vCPU-hours."]}}